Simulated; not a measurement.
{"formula": "Na2PdIrF8", "space_group": "P-1", "property": "electric field gradients and quadrupole couplings", "method": {"name": "r²SCAN", "program": "dft", "known_error": "These runs use the DFT code's usual PAW data, as the ground state did."}, "notes": ["The gradients are for atoms at rest. Vzz is the tensor's principal value of largest size. A coupling is the size of eQVzz/h, for the isotope's tabulated quadrupole moment Q (Stone, IAEA, INDC(NDS)-0833, 2021). A site's number counts its element's sites in the structure's order.", "Spin–orbit coupling is left out, which can move the gradients at and beside Ir. In our tests it moved some heavy elements' by next to nothing, and Bi's in Bi₂Se₃ by over half.", "The gradients are those of the magnetic state, whose order, uneven filling of the orbitals or slight distortion can give a site a gradient or an asymmetry that the structure's symmetry forbids. Where it makes a site's atoms differ, the largest is given. An NQR line leaves out the hyperfine field of that order, which would split it.", "The gradient at Ir depends on how its open d shell is filled, which spin–orbit coupling, left out here, can change. In our tests on four salts of Fe with nearly degenerate d orbitals, the splittings were mostly 1.6 to 3 times too large.", "The remaining notes are on the crystal's structure and ground state.", "The magnetic orders were compared without spin–orbit coupling, which is strong on Ir, and can change which is lowest.", "r²SCAN can choose the wrong magnetic order, or give one to a crystal that really has none."], "caution": "Some of these results are doubtful; see the notes after them.", "values": {"sites": {"Na": {"Vzz_1e21_V_per_m2": -0.63, "asymmetry": 0.89, "isotope": "23Na", "quadrupole_coupling_size_MHz": 1.59, "highest_NQR_line_MHz": 0.893}, "Pd": {"Vzz_1e21_V_per_m2": null}, "Ir": {"Vzz_1e21_V_per_m2": -25.9, "asymmetry": 0.12, "Vzz_axis": "towards a neighbouring F", "isotope": "191Ir", "quadrupole_coupling_size_MHz": 511, "highest_NQR_line_MHz": 256}, "F1": {"Vzz_1e21_V_per_m2": 16.2, "asymmetry": 0.81}, "F2": {"Vzz_1e21_V_per_m2": 16.3, "asymmetry": 0.37}, "F3": {"Vzz_1e21_V_per_m2": 16.6, "asymmetry": 0.38}, "F4": {"Vzz_1e21_V_per_m2": 15.7, "asymmetry": 0.11}}}, "structure": {"cell": {"a": 4.899, "b": 4.912, "c": 6.998, "alpha": 87.27, "beta": 85.86, "gamma": 86.47}, "sites": [["Na", "2i", 0.4825, 0.4729, 0.7564], ["Pd", "1a", 0, 0, 0], ["Ir", "1b", 0, 0, 0.5], ["F", "2i", 0.1585, 0.1317, 0.7313], ["F", "2i", 0.2561, 0.1646, 0.3178], ["F", "2i", 0.2454, 0.6786, 0.5088], ["F", "2i", 0.2745, 0.6965, 0.0026]], "relaxed_in": "r²SCAN", "starting_structure": "a calculated one from the Alexandria database"}, "ground_state": {"method": "r²SCAN", "program": "dft", "energy_above_hull_meV_per_atom": 36, "magnetic_order": "ferromagnetic", "kind_of_order_is_decided_in_this_method": false}, "notes_on_the_results": {"notes": ["In 10²¹ V/m², Vzz comes out as −31.4 (asymmetry 0.24) at Pd. That isn't given as a value, since it's what is left of large parts that cancel, on which our codes have disagreed.", "By Löwdin's projections in the DFT code, Ir's d orbitals hold 6.70 electrons, and dxy + dx²−y² − (dxz + dyz)/2 − dz² is −0.59, with z along the axis of Vzz. These counts move charge from anions to cations, so they compare only between sites with like neighbours, and to about 0.03 electron. A positive imbalance makes Vzz more positive, but uneven p orbitals, which aren't counted, often outweigh it.", "The gradient at Ir is less sure than the known error says.", "Where the asymmetry is near 1, Vzz's sign and axis say little.", "The remaining notes are on the crystal's structure and ground state.", "The magnetic order is undecided, since the lowest states are too close to rank with confidence.", "Without a U, the gap in r²SCAN of a compound with moments on an open d shell can be several times too narrow.", "We don't give the band gap with spin–orbit coupling, which is in doubt."]}, "run_times": {"this_property": ["r²SCAN single point with electric field gradients (12 atoms, 240 k-points, spin-polarised): 79 s on 4 vCPUs (Intel Xeon).", "r²SCAN single point (12 atoms, 240 k-points, spin-polarised): 35 s on 16 vCPUs (Intel Xeon).", "Together these used 15 vCPU-minutes."]}}